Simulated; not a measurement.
{"formula": "Ac2IrBr", "space_group": "R-3m", "property": "orbital make-up of the electronic states", "method": {"name": "r²SCAN+rVV10, with Löwdin's projections of the states", "program": "our DFT code", "known_error": "In our tests on 61 crystals, our DFT code and VASP agreed within 0.05 eV on a centre and 1 point on a share nine times in ten, but another choice of orbitals often changes a share by 10 to 60% of itself, and typically moves a centre by 0.1 eV, or by 0.3 for an early metal's d and 0.7 for a metal's p."}, "notes": ["Our DFT code projects the states on free atoms' orbitals, made orthogonal by Löwdin's method, and our own script averages over energy, so counts and shares are approximate.", "A shell's centre is the mean energy of the middle 80% of its filled states, over all its element's atoms, and its marks are the means around their 10% and 90% points. Its count includes its share of the bonds, so a formally empty shell has one too.", "Energies are from the Fermi level, and states are counted down to −12 eV, or −17 for Ac 6d and Br 4p. A shell may have gaps between its marks, so its centre is a mean and needn't be a level. Weight in a distant band can pull a mark far out, and the centre too.", "Densities of states are of both spins, and are converged to about 5%, except beside narrow peaks and in dips. Those at the Fermi level are averaged over about 0.1 eV, so beside a steep edge they take in its tail.", "The rest of the states lies in shells that aren't named, such as most elements' outer s, or in no orbital, as between the atoms. Most metals' empty p shells aren't projected on, so their neighbours' counts and shares take in part of that weight.", "The d shell of Ac is wide enough to take in part of the neighbours' states, so its weight in the filled states and at the Fermi level can be too high.", "The f shell of Ac is empty in the free atom, so its count is mixed in from other states, and its weight in the filled states and at the Fermi level depends much on the projection.", "These states are calculated without spin–orbit coupling, which would split Br 4p and Ir 5d."], "structure": {"cell": {"a": 4.321, "c": 24.405}, "sites": [["Ac", "6c", 0, 0, 0.2679], ["Ir", "3a", 0, 0, 0], ["Br", "3b", 0, 0, 0.5]], "relaxed_in": "r²SCAN+rVV10", "starting_structure": "a calculated one from the Alexandria database"}, "values": {"filled_shells": {"Ac 6d": {"electrons_per_atom": 2.0, "centre_eV": -2.67, "lower_mark_eV": -6.3, "upper_mark_eV": -0.5}, "Ac 5f": {"electrons_per_atom": 0.4, "centre_eV": -2.77, "lower_mark_eV": -5.3, "upper_mark_eV": -0.8}, "Ir 5d": {"electrons_per_atom": 8.0, "centre_eV": -2.63, "lower_mark_eV": -3.3, "upper_mark_eV": -2.2}, "Br 4p": {"electrons_per_atom": 5.3, "centre_eV": -5.64, "lower_mark_eV": -6.1, "upper_mark_eV": -4.8}}, "states_at_the_fermi_level_per_eV_per_atom": 0.26, "mean_states_per_eV_per_atom_in_ranges_from_the_fermi_level": {"−1.5 to 0 eV": 0.32, "−0.3 to 0 eV": 0.19, "0 to 0.3 eV": 0.39, "0 to 1.5 eV": 0.69}, "shares_at_the_fermi_level_percent": {"Ac 6d": 62, "Ac 5f": 10, "Ir 5d": 4, "Br 4p": 2, "the rest": 23}, "states_at_the_fermi_level_per_eV_per_atom_of_its_element": {"Ac 6d": 0.31, "Ac 5f": 0.049, "Ir 5d": 0.045, "Br 4p": 0.016}}, "ground_state": {"method": "r²SCAN+rVV10", "program": "our DFT code", "energy_above_hull_meV_per_atom": 0, "magnetic_order": "none"}, "notes_on_the_results": {"notes": ["Within 1.5 eV of the Fermi level the density of states, per eV and atom and averaged over about 0.1 eV, is highest (1.39) at +1.30 eV. Within 1.5 eV of the Fermi level it is lowest (0.081) at the lower end of that range."]}, "run_times": {"this_property": ["Our DFT code, r²SCAN+rVV10 single point with density of states (4 atoms, 10×10×10 k-mesh, 18×18×18 k-mesh for the density of states): 18 s on 16 vCPUs (AMD EPYC)."]}}